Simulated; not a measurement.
{"formula": "Pt2GeO6", "space_group": "C2/m", "property": "Seebeck coefficient against doping and temperature", "of": {"carriers": "electrons"}, "method": {"name": "Boltzmann equation at a constant relaxation time, on HSE06's bands with spin–orbit coupling, as our own script fitted them to its levels and r²SCAN's", "program": "The DFT code and BoltzTraP2 26.3.1", "known_error": "In our only tests with gaps over 1 eV in r²SCAN, on three oxides and TiCoSb, whose gaps reach 2.2 eV, it fell short of all 14 measured coefficients, typically by a third."}, "notes": ["BoltzTraP2 interpolated the bands from 307 k-points that symmetry leaves distinct, and misses further points near the edges by about 1 meV.", "Each mass is that of one parabolic band with as many electrons and the same conductivity or Seebeck coefficient.", "The values without an axis are for grains of all orientations side by side. In so low a symmetry the axes are the conductivity's principal ones, which are found anew at each doping and temperature.", "While one sign of carrier conducts, the coefficient depends on how the relaxation time changes with energy, and not on its length. The second set of values has scattering in proportion to the density of states, which in doped crystals missed measurements by more, nearly always falling short, and sometimes had the wrong sign.", "Doping only moves the Fermi level in the static crystal's bands, which is crude at 10²¹ per cm³. Phonon drag and polarons are left out, and whether the crystal can be so doped or so heated isn't calculated.", "The remaining notes are on the crystal's structure and ground state.", "In our tests on compounds of Rh, Ir, Pd, Pt or Au with oxygen or a halogen, the gap in r²SCAN+rVV10 was typically 30 to 50% narrower than HSE06's, which may itself be too wide."], "values": {"net_doping_per_cm3": [1e+18, 1e+19, 1e+20, 1e+21], "seebeck_coefficient_microvolt_per_K": {"300 K": [-503, -307, -133, -53], "600 K": [-606, -409, -222, -102], "900 K": [-681, -484, -293, -144]}, "seebeck_coefficient_with_scattering_by_density_of_states_microvolt_per_K": {"300 K": [-448, -254, -91, 5], "600 K": [-539, -342, -155, -14], "900 K": [-594, -396, -203, -42]}, "seebeck_coefficient_by_axis_microvolt_per_K": {"best conducting": {"300 K": [-505, -309, -135, -50], "600 K": [-606, -409, -222, -99], "900 K": [-680, -482, -291, -142]}, "second": {"300 K": [-501, -306, -133, -59], "600 K": [-608, -411, -225, -108], "900 K": [-686, -489, -298, -150]}, "third": {"300 K": [-500, -304, -130, -53], "600 K": [-601, -404, -217, -99], "900 K": [-676, -478, -287, -139]}}, "conductivity_over_relaxation_time_1e18_per_ohm_m_s": {"300 K": [0.028, 0.27, 2.6, 22], "600 K": [0.025, 0.25, 2.5, 21], "900 K": [0.023, 0.23, 2.2, 19]}, "conductivity_over_relaxation_time_by_axis_1e18_per_ohm_m_s": {"best conducting": {"300 K": [0.043, 0.43, 4.2, 34], "600 K": [0.04, 0.4, 3.9, 32], "900 K": [0.036, 0.36, 3.5, 29]}, "second": {"300 K": [0.025, 0.25, 2.4, 21], "600 K": [0.023, 0.23, 2.3, 20], "900 K": [0.021, 0.21, 2.1, 18]}, "third": {"300 K": [0.014, 0.14, 1.3, 10], "600 K": [0.013, 0.12, 1.2, 9.6], "900 K": [0.011, 0.11, 1.1, 8.6]}}, "fermi_level_above_the_conduction_band_bottom_eV": {"300 K": [-0.09, -0.02, 0.06, 0.27], "600 K": [-0.23, -0.11, 0.02, 0.25], "900 K": [-0.41, -0.23, -0.04, 0.21]}, "conductivity_mass_in_electron_masses": {"300 K": [1.0, 1.0, 1.1, 1.3], "600 K": [1.1, 1.1, 1.1, 1.4], "900 K": [1.2, 1.2, 1.3, 1.5]}, "seebeck_mass_in_electron_masses": {"300 K": [1.1, 1.1, 1.1, 1.8], "600 K": [1.2, 1.2, 1.2, 1.8], "900 K": [1.4, 1.4, 1.5, 1.9]}, "highest_power_factor_over_relaxation_time_1e10_W_per_m_K2_s": {"300 K": 6.1, "600 K": 21, "900 K": 39}, "doping_at_that_power_factor_per_cm3": {"300 K": 1e+21, "600 K": 1e+21, "900 K": 1e+21}, "seebeck_coefficient_at_that_power_factor_microvolt_per_K": {"300 K": -53, "600 K": -102, "900 K": -144}, "with_a_coefficient_of_at_least_100_microvolt_per_K": {"highest_power_factor_over_relaxation_time_1e10_W_per_m_K2_s": {"300 K": 4.7}, "doping_at_that_power_factor_per_cm3": {"300 K": 1e+20}, "seebeck_coefficient_at_that_power_factor_microvolt_per_K": {"300 K": -126}}, "gap_of_these_bands_eV": 3.29}, "structure": {"cell": {"a": 12.246, "b": 3.026, "c": 5.577, "beta": 95.34}, "sites": [["Pt", "4i", 0.3368, 0, 0.6712], ["Ge", "2a", 0, 0, 0], ["O", "4i", 0.1535, 0, 0.089], ["O", "4i", 0.1731, 0, 0.568], ["O", "4i", 0.4984, 0, 0.7755]], "relaxed_in": "r²SCAN+rVV10", "starting_structure": "a calculated one from the Alexandria database"}, "ground_state": {"method": "r²SCAN+rVV10", "program": "dft", "energy_above_hull_meV_per_atom": 107, "magnetic_order": "none"}, "notes_on_the_results": {"notes": ["The bands are r²SCAN's, corrected by a fit to HSE06's own levels at 61 k-points. Near the edges the fit misses a point that is left out of it by about 2 meV, on average.", "The bands have a gap of 3.29 eV, against a gap of 1.93 eV in r²SCAN with spin–orbit coupling.", "Within 0.3 eV of their bottom, the conduction bands have minima at Γ (one valley) and at a point near k = (0, 0.28, 0.5) (2 valleys, 0.24 eV higher). Here k is in the reciprocal axes of the conventional cell. Valleys with a barrier of under 15 meV between them count as one.", "The highest power factor is sought among the dopings of 10¹⁷ to 10²¹ per cm³ that give the coefficient the carriers' own sign, and leave the Fermi level within 0.5 eV of the gap. At 300, 600 and 900 K it is still rising at one of those limits. At 300 K its coefficient is under 100 μV/K in size, so the carriers' own conduction of heat would leave a poor thermoelectric."]}, "run_times": {"this_property": ["r²SCAN single point, 2 runs (9 atoms): 7 s (96 k-points) and 11 s (384 k-points) on 4 vCPUs (AMD EPYC).", "r²SCAN single point with band energies, 2 runs (9 atoms, 96 k-points): 8 s (bands at 21 k-points) and 11 s (bands at 182 k-points) on 4 vCPUs (AMD EPYC).", "r²SCAN+SOC single point with band energies, 6 runs (9 atoms, 96 k-points): from 6 s (bands at 14 k-points) to 12 s (bands at 95 k-points) on 16 vCPUs, summing to 56 s.", "Gaussian-process model of a hybrid's correction to the bands, 3 runs: 1 to 2 s each on 4 vCPUs (Intel Xeon), summing to 4 s.", "HSE06+SOC single point with band energies, 2 runs (9 atoms, 36 k-points, light settings): 24 s (bands at 20 k-points) and 38 s (bands at 28 k-points) on 16 vCPUs (AMD EPYC).", "BoltzTraP2, band interpolation and Boltzmann transport (9 atoms, 7 bands, 307 irreducible k-points): 7 s on 4 vCPUs (Intel Xeon).", "BoltzTraP2, band interpolation and search for valleys (9 atoms, 7 bands, 307 irreducible k-points): 4 s on 4 vCPUs (Intel Xeon).", "Together these used 35 vCPU-minutes."]}}